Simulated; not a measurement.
{"formula": "BaAg2F8", "space_group": "I-4", "property": "relaxed structure and formation energy", "method": {"name": "r²SCAN", "program": "dft", "known_error": "On oxides and halides in our tests, it missed measured formation enthalpies by 0.07 eV per atom and volumes by 1% on average. Its competing phases and elements may have used any of our builds. Put on one zero, their energies agreed within 0.13 meV per atom in nine of ten, but about one magnetic run in fifty ended in another state."}, "notes": ["A learned potential took the relaxation's first steps, and DFT finished it. No distortion of lower symmetry was looked for, except any that an order of spins or orbitals brings, so the crystal may be unstable against one.", "The hull is built from a list of measured and predicted phases of these elements, in the same method. Most of those were relaxed by a learned potential and then loosely by DFT, which in a few left the potential's cell as it was.", "In our tests the cohesive energies of 22 transition metals missed by 0.4 eV per atom on average, and a compound carries its elements' errors in proportion.", "A label such as Ba1 counts that element's sites, in the structure's order.", "The formation energy is relative to fcc Ag, bcc Ba and F₂ molecules.", "Our list of phases has no other structure of this formula, so none was compared.", "In our tests on oxides and fluorides of Cu or Ag that is beyond divalent, the gap in r²SCAN was typically 45 to 65% narrower than HSE06's, which may itself be too wide."], "values": {"formation_energy_eV_per_atom": -2.065, "energy_above_hull_meV_per_atom": 0, "cohesive_energy_eV_per_atom": 3.41, "band_gap_eV": 2.31, "gap_is_direct": false, "least_direct_gap_eV": 2.33, "density_g_per_cm3": 4.9, "volume_Å3_per_atom": 15.56, "magnetic_order": "none", "dimensions_of_bonding": 3, "is_polar": false, "nearest_neighbours_Å": {"Ag–F": 1.9, "Ba–F": 2.56}, "neighbours": {"Ag": "4 F (1 at 1.90, 1 at 1.92 and 2 at 1.93 Å) [AgF₄ square]", "Ba1": "12 F (4 at 2.74, 4 at 2.88 and 4 at 2.99 Å) [BaF₁₂ cuboctahedron]", "Ba2": "8 F (4 at 2.56 and 4 at 2.80 Å) [4 more F at 3.32 Å]", "F1 and F3": "1 Ag at 1.90 to 1.92 Å and 1 Ba at 2.56 to 2.74 Å", "F2": "1 Ag at 1.93 Å and 2 Ba at 2.80 and 2.99 Å", "F4": "1 Ag at 1.93 Å and 1 Ba at 2.88 Å"}, "shortest_distances_of_other_pairs_Å": {"Ag–Ba": 3.8}, "lowest_mixture_of_other_formulas": [{"formula": "BaAgF5", "space_group": "P-1", "share_of_atoms": 0.636, "formation_energy_eV_per_atom": -2.512, "structure_is_by_analogy": true}, {"formula": "AgF3", "space_group": "R-3c", "share_of_atoms": 0.364, "formation_energy_eV_per_atom": -1.162, "structure_is_from": "our own calculations"}], "energy_above_that_mixture_meV_per_atom": -44}, "structure": {"cell": {"a": 9.769, "c": 7.175}, "sites": [["Ag", "8g", 0.1607, 0.2166, 0.6182], ["Ba", "2a", 0, 0, 0], ["Ba", "2c", 0, 0.5, 0.25], ["F", "8g", 0.0213, 0.827, 0.7011], ["F", "8g", 0.041, 0.7822, 0.2878], ["F", "8g", 0.105, 0.6065, 0.9562], ["F", "8g", 0.1577, 0.2482, 0.025]], "relaxed_in": "r²SCAN", "before_relaxation": {"source": "a guess, made by putting other elements into another crystal's structure, and relaxing or resizing it with learned potentials", "space_group": "I-4", "cell": {"a": 9.659, "c": 7.397}, "sites": [["Ag", "8g", 0.1571, 0.2188, 0.6224], ["Ba", "2a", 0, 0, 0], ["Ba", "2c", 0, 0.5, 0.25], ["F", "8g", 0.027, 0.818, 0.7087], ["F", "8g", 0.0405, 0.7902, 0.2809], ["F", "8g", 0.1019, 0.6055, 0.9582], ["F", "8g", 0.1579, 0.2518, 0.0313]]}}, "notes_on_the_results": {"notes": ["Through its 4 F, Ag shares an edge with 1 Ba, and corners with 3 Ba. Through its 12 F, Ba1 shares edges with 4 Ag, and corners with 4 Ag and 4 Ba. Through its 8 F, Ba2 shares corners with 8 Ag and 4 Ba.", "No moments survive from a start with parallel spins.", "The band gap is indirect, from the zone-boundary point k = (0.5, 0, 0.5) to the zone-boundary point k = (0.5, 0.5, 0). The least direct gap lies at the zone-boundary point k = (0.5, 0, 0.5). Here k is in the reciprocal axes of the conventional cell."]}, "run_times": {"relaxation_and_ground_state": ["The learned potential PET-MAD, first guess at the structure, which DFT may not use (22 atoms): 16 s on 4 vCPUs (AMD EPYC).", "r²SCAN single point, 2 runs (22 atoms): 25 s (32 k-points, spin-polarised) and 26 s (108 k-points) on 4 vCPUs (AMD EPYC).", "r²SCAN relaxation (22 atoms, 32 k-points, 5 steps): 12 s on 16 vCPUs (AMD EPYC).", "r²SCAN single point with band energies, 2 runs (22 atoms, 32 k-points): 17 s (bands at 39 k-points) and 22 s (bands at 47 k-points) on 16 vCPUs (AMD EPYC).", "Together these used 18 vCPU-minutes."]}}